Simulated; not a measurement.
{"formula": "YAg3P2S8", "space_group": "C2/c", "property": "Seebeck coefficient against doping and temperature", "of": {"carriers": "electrons"}, "method": {"name": "Boltzmann equation at a constant relaxation time, on HSE06's bands with spin–orbit coupling, as our own script fitted them to its levels and r²SCAN's", "program": "The DFT code and BoltzTraP2 26.3.1", "known_error": "In our only tests with gaps over 1 eV in r²SCAN, on three oxides and TiCoSb, whose gaps reach 2.2 eV, it fell short of all 14 measured coefficients, typically by a third."}, "notes": ["BoltzTraP2 interpolated the bands from 231 k-points that symmetry leaves distinct, and misses further points near the edges by about 2 meV.", "Each mass is that of one parabolic band with as many electrons and the same conductivity or Seebeck coefficient.", "The values without an axis are for grains of all orientations side by side. In so low a symmetry the axes are the conductivity's principal ones, which are found anew at each doping and temperature.", "While one sign of carrier conducts, the coefficient depends on how the relaxation time changes with energy, and not on its length. The second set of values has scattering in proportion to the density of states, which in doped crystals missed measurements by more, nearly always falling short, and sometimes had the wrong sign.", "The highest power factor is sought among the dopings of 10¹⁷ to 10²¹ per cm³ that give the coefficient the carriers' own sign, and leave the Fermi level within 0.5 eV of the gap.", "Doping only moves the Fermi level in the static crystal's bands, which is crude at 10²¹ per cm³. Phonon drag and polarons are left out, and whether the crystal can be so doped or so heated isn't calculated.", "The remaining notes are on the crystal's structure and ground state.", "r²SCAN puts Cu's and Ag's filled d levels too high, so such a compound's gap is typically 0.6 to 1.1 eV too narrow, and can close."], "values": {"net_doping_per_cm3": [1e+18, 1e+19, 1e+20, 1e+21], "seebeck_coefficient_microvolt_per_K": {"300 K": [-542, -347, -174, -59], "600 K": [-654, -456, -264, -92], "900 K": [-700, -502, -305, -114]}, "seebeck_coefficient_with_scattering_by_density_of_states_microvolt_per_K": {"300 K": [-464, -269, -93, -25], "600 K": [-570, -372, -183, -46], "900 K": [-632, -434, -240, -71]}, "seebeck_coefficient_by_axis_microvolt_per_K": {"best conducting": {"300 K": [-541, -346, -172, -61], "600 K": [-651, -453, -271, -91], "900 K": [-701, -503, -306, -108]}, "second": {"300 K": [-552, -357, -185, -55], "600 K": [-662, -464, -261, -93], "900 K": [-700, -502, -306, -119]}, "third": {"300 K": [-523, -327, -154, -62], "600 K": [-641, -444, -254, -95], "900 K": [-696, -498, -302, -118]}}, "conductivity_over_relaxation_time_1e18_per_ohm_m_s": {"300 K": [0.033, 0.33, 3.0, 20], "600 K": [0.025, 0.24, 2.3, 17], "900 K": [0.019, 0.19, 1.8, 14]}, "conductivity_over_relaxation_time_by_axis_1e18_per_ohm_m_s": {"best conducting": {"300 K": [0.043, 0.43, 4.0, 28], "600 K": [0.032, 0.31, 3.0, 23], "900 K": [0.024, 0.24, 2.3, 18]}, "second": {"300 K": [0.038, 0.38, 3.6, 25], "600 K": [0.031, 0.31, 3.0, 21], "900 K": [0.024, 0.24, 2.3, 18]}, "third": {"300 K": [0.017, 0.17, 1.4, 8.2], "600 K": [0.011, 0.11, 1.0, 7.2], "900 K": [0.0082, 0.081, 0.78, 6.0]}}, "fermi_level_above_the_conduction_band_bottom_eV": {"300 K": [-0.1, -0.04, 0.04, 0.17], "600 K": [-0.27, -0.15, -0.02, 0.15], "900 K": [-0.46, -0.28, -0.1, 0.12]}, "conductivity_mass_in_electron_masses": {"300 K": [0.86, 0.86, 0.93, 1.4], "600 K": [1.1, 1.2, 1.2, 1.6], "900 K": [1.5, 1.5, 1.6, 2.0]}, "seebeck_mass_in_electron_masses": {"300 K": [1.5, 1.5, 1.6, 2.0], "600 K": [1.7, 1.7, 1.8, 1.6], "900 K": [1.7, 1.7, 1.6, 1.4]}, "highest_power_factor_over_relaxation_time_1e10_W_per_m_K2_s": {"300 K": 11, "600 K": 21, "900 K": 24}, "doping_at_that_power_factor_per_cm3": {"300 K": 3e+20, "600 K": 4e+20, "900 K": 4e+20}, "seebeck_coefficient_at_that_power_factor_microvolt_per_K": {"300 K": -112, "600 K": -168, "900 K": -187}, "gap_of_these_bands_eV": 2.99}, "structure": {"cell": {"a": 17.012, "b": 9.281, "c": 9.454, "beta": 123.32}, "sites": [["Ag", "4e", 0, 0.0681, 0.25], ["Ag", "8f", 0.151, 0.1138, 0.7749], ["Y", "4e", 0, 0.4672, 0.25], ["P", "8f", 0.098, 0.2575, 0.0679], ["S", "8f", 0.0419, 0.3224, 0.5803], ["S", "8f", 0.1251, 0.0527, 0.0235], ["S", "8f", 0.1346, 0.2636, 0.3123], ["S", "8f", 0.1684, 0.4057, 0.0195]], "relaxed_in": "r²SCAN", "starting_structure": "a calculated one from the Materials Project"}, "ground_state": {"method": "r²SCAN", "program": "dft", "energy_above_hull_meV_per_atom": 0, "magnetic_order": "none"}, "notes_on_the_results": {"notes": ["The bands are r²SCAN's, corrected by a fit to HSE06's own levels at 34 k-points. Near the edges the fit misses a point that is left out of it by about 2 meV, on average.", "The bands have a gap of 2.99 eV, against a gap of 2.27 eV in r²SCAN with spin–orbit coupling.", "Within 0.3 eV of their bottom, the conduction bands have minima at a point near k = (0.73, 0, −0.44) (2 valleys) and at a point near k = (1, 0.23, 0) (2 valleys, 0.11 eV higher). Here k is in the reciprocal axes of the conventional cell. Valleys with a barrier of under 15 meV between them count as one."]}, "run_times": {"this_property": ["r²SCAN+SOC single point with band energies, 8 runs (28 atoms, 16 k-points): from 11 s (bands at 4 k-points) to 2.0 min (bands at 46 k-points) on 16 vCPUs, summing to 8.0 min.", "Gaussian-process model of a hybrid's correction to the bands, 3 runs: 2 to 3 s each on 4 vCPUs (AMD EPYC), summing to 8 s.", "HSE06+SOC single point with band energies, 5 runs (28 atoms, 6 k-points, bands at 6 k-points, light settings): 2.5 to 4.5 min each on 32 vCPUs (Intel Xeon), summing to 18 min.", "BoltzTraP2, band interpolation and Boltzmann transport (28 atoms, 20 bands, 231 irreducible k-points): 6 s on 4 vCPUs (AMD EPYC).", "BoltzTraP2, band interpolation and search for valleys (28 atoms, 20 bands, 231 irreducible k-points): 3 s on 4 vCPUs (AMD EPYC).", "Together these used 12 vCPU-hours."]}}